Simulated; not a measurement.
{"material": "amorphous SiO₂/largely crystalline HfO₂ with an oxide layer of 50% La and 50% Na, at 10.9×10¹⁴ cations/cm²", "family": "thinner and thicker dipole layers between amorphous silica and largely crystalline hafnia", "design": {"dopant": "Na", "codopant": "La", "share": 50, "cations": 12}, "added_cations_1e14_per_cm2": {"La": 5.44, "Na": 5.44}, "method": "Learned potentials made this structure. NEP89 quenched the two films, and PET-MAD relaxed them, and then, with every mass set to 25 u, melted the middle of the stack at 5000 K, held it at 3200 K for 4.5 ps, cooled it to 1400 K in 9 ps and then to 100 K, and relaxed it. r²SCAN at 500 eV (PAW, Γ point, dipole correction) then relaxed it for up to 12 steps, towards 0.12 eV/Å. Atoms tagged 0 stayed where the potentials put them, and those tagged 2 moved as one body. The undoped stacks' and crystalline oxides' values were calculated beforehand in the DFT code, with the same PAW files. A threshold shift is the vacuum step of a blank, which is the same stack with a layer of HfO₂, less this stack's. The blank's layer has as many cations as this one. What HSE06 adds to the blank is taken from a blank with eight. No cell was tested for whether bonds still join the silica to the hafnia.", "check_against_measurements": "At this dose the method failed its check. With La, Al and Y, mean shifts from the blank were 0.37 V off, where predicting no shift gives 0.29, though the three came out in the measured order. From the stack with no layer, which wasn't the check's zero, they were 0.20 V off. The measured values were interpolated or scaled from other doses, and the other elements and quantities are unchecked at this one. Measured with La alone, in other stacks: −55 mV for each 10¹⁴/cm² (Suarez-Segovia et al., IEEE Electron Device Letters), and −0.35 V from a cap of unknown dose (Sato et al., VLSI Symposium 2008). No measured shift was compared for Na.", "limits": "There is no silicon channel, gate metal or fixed charge, and the layer was put at the interface by hand. The potentials have no explicit long-range electrostatics. PET-MAD's energies favour large dipoles more than r²SCAN's do, so it probably exaggerates differences between layers. The slab's free faces can set its gap. The melt's height is fixed by an assumed volume for each oxide, which the added thickness mostly repeats.", "note": "This is one small glass. Its step scatters from glass to glass by 0.6 to 1.2 V, depending on the layer, so only the mean of many is a prediction. A state's shares are as the DFT code divides it among the atoms, and another division would give other shares.", "zero_of_the_shifts": "The blank only adds HfO₂ to HfO₂, which should shift nothing, yet its vacuum step lies 0.41 ± 0.05 V from that of the stack with no layer, for an unknown cause. So the zero of these shifts is unsure by about that much, and those from the blank were mostly more negative than the measured ones.", "threshold_shift_of_all_cells_V": {"mean": -1.613, "standard_error": 0.081, "cells": 126, "mean_from_the_stack_with_no_layer": -1.198}, "r2SCAN": {"vacuum_step_hafnia_less_silica_eV": -0.13, "slab_gap_eV": 3.495, "highest_filled_state_shares": {"O": 0.93, "Si": 0.0, "Hf": 0.03, "Na": 0.0, "La": 0.04}, "lowest_empty_state_shares": {"O": 0.65, "Si": 0.23, "Hf": 0.01, "Na": 0.08, "La": 0.03}, "threshold_shift_V": -1.941, "largest_force_left_eV_per_angstrom": 0.128, "dopants": {"La": {"effective_coordination_number": 5.24, "oxygen_bond_angstrom": 2.39, "share_of_its_oxygens_on_Si": 0.14, "share_of_its_oxygens_on_Hf": 0.82}, "Na": {"effective_coordination_number": 4.15, "oxygen_bond_angstrom": 2.383, "share_of_its_oxygens_on_Si": 0.35, "share_of_its_oxygens_on_Hf": 0.61}}, "Si_O_Si_bridges": 45, "oxygens_on_one_Si": 6, "O_O_bonds": 0}, "structure_from_the_learned_potentials": {"cell_angstrom": [10.5, 10.5, 30.0], "elements": "O O O Si O O Si Si O O O O O O Si O O Si Si O O O Si O O Si Si Si Si O O O Si Si O O O O O O O O O Si O Si O O O O O O Si Si Si O Si O Si O Si O O Si O Si Si O O O O O O O Hf Hf O O O Hf O O O Hf O Hf Hf O O O O Hf O Hf O O Hf O Hf O Hf O O Hf O Hf O O O O O O Hf O O O O Hf Hf Hf O O O O O Hf O Hf O O O Hf Hf Hf O O Hf O Hf O O O O O O O Na O La O La O La La Na O O Na O Na O Na La La Na O O O", "tags": "010101000100110001111001111100000010100001110011001100111000000011110011212111122111122221111111211112222122122221112211222111121211211221221121111111111111111111111111", "positions_angstrom": [[1.491, 1.993, 8.757], [2.626, 3.735, 10.434], [9.067, 2.102, 5.251], [4.646, 9.169, 12.726], [9.126, 8.83, 7.408], [4.861, 4.766, 11.614], [10.117, 4.784, 8.132], [3.852, 3.66, 6.42], [1.049, 8.034, 7.475], [4.214, 9.214, 10.099], [8.272, 7.332, 5.408], [5.706, 0.946, 7.978], [7.717, 2.215, 9.65], [0.199, 10.147, 8.948], [5.2, 6.271, 7.034], [8.322, 10.027, 5.213], [3.523, 3.583, 7.98], [0.813, 0.892, 9.734], [3.317, 4.408, 11.781], [10.384, 1.63, 14.503], [9.179, 6.119, 11.778], [2.605, 4.09, 5.508], [10.39, 8.672, 8.411], [1.922, 0.205, 10.744], [2.344, 5.735, 12.082], [9.089, 2.928, 10.337], [7.353, 9.686, 11.415], [8.842, 4.838, 12.887], [1.323, 4.971, 5.882], [8.034, 4.657, 5.605], [4.728, 7.453, 6.028], [4.507, 6.543, 8.482], [7.152, 0.854, 8.729], [3.943, 8.838, 6.324], [2.532, 7.333, 10.023], [4.949, 4.838, 6.33], [9.834, 4.26, 9.655], [9.481, 3.463, 7.428], [6.614, 1.457, 5.532], [8.233, 0.871, 7.51], [0.058, 4.29, 5.142], [7.133, 10.146, 9.827], [3.118, 3.455, 13.051], [3.752, 7.912, 9.145], [1.112, 4.947, 7.51], [1.286, 8.006, 5.863], [10.145, 1.67, 10.556], [3.89, 1.516, 9.789], [4.82, 10.1, 5.898], [6.773, 6.34, 7.296], [8.713, 3.502, 11.805], [10.072, 7.618, 9.618], [9.26, 3.594, 5.811], [5.319, 1.043, 6.388], [2.909, 2.741, 9.217], [4.845, 9.175, 14.299], [3.574, 0.147, 10.622], [9.29, 6.03, 7.493], [9.034, 8.709, 5.784], [0.013, 8.662, 5.134], [8.076, 6.075, 6.412], [2.578, 8.879, 5.474], [1.52, 6.485, 5.385], [8.101, 0.973, 5.887], [8.686, 8.688, 11.51], [2.259, 7.266, 11.641], [9.782, 7.496, 11.219], [0.735, 7.86, 11.931], [3.565, 8.89, 7.903], [4.25, 2.17, 5.992], [4.221, 0.151, 12.116], [6.088, 8.738, 11.965], [6.929, 5.425, 24.159], [7.901, 4.082, 21.12], [4.217, 5.662, 24.259], [4.754, 9.05, 20.371], [0.906, 3.848, 16.856], [8.192, 2.175, 19.052], [3.038, 2.244, 18.377], [4.334, 1.759, 24.298], [8.241, 0.31, 24.301], [6.195, 8.96, 18.692], [5.827, 2.254, 18.368], [9.619, 8.833, 20.599], [3.065, 1.365, 15.605], [6.998, 7.352, 23.473], [1.435, 3.618, 22.69], [5.295, 7.375, 24.692], [0.015, 3.542, 24.278], [5.236, 7.086, 20.179], [0.979, 10.032, 16.499], [1.567, 3.659, 18.789], [0.393, 2.1, 19.12], [9.548, 1.426, 20.398], [8.278, 1.429, 22.0], [0.228, 5.208, 19.169], [9.591, 9.132, 24.094], [2.714, 6.642, 21.266], [4.074, 5.362, 20.513], [8.266, 7.376, 19.994], [6.864, 3.694, 19.374], [8.057, 8.11, 24.866], [8.344, 6.235, 22.328], [9.207, 5.162, 23.853], [5.724, 2.009, 22.866], [4.281, 5.711, 17.089], [2.748, 2.169, 23.217], [4.927, 5.449, 22.444], [0.474, 10.381, 20.983], [2.363, 5.075, 23.696], [3.012, 0.051, 24.458], [8.516, 9.066, 22.384], [6.419, 3.931, 22.711], [4.34, 4.001, 16.036], [3.421, 9.729, 22.048], [3.279, 9.243, 19.096], [10.29, 6.822, 24.339], [4.206, 8.989, 23.928], [6.817, 6.986, 18.573], [6.893, 0.435, 18.599], [4.664, 3.709, 24.773], [5.525, 0.07, 24.419], [8.052, 3.349, 23.757], [8.999, 9.065, 14.905], [0.186, 7.207, 21.057], [9.246, 5.666, 20.522], [8.099, 5.179, 18.682], [9.418, 1.854, 23.635], [10.494, 8.873, 18.783], [0.239, 0.404, 24.246], [5.87, 0.247, 20.592], [4.325, 2.127, 16.921], [6.861, 0.169, 22.793], [9.872, 8.893, 16.828], [5.401, 3.728, 20.814], [2.91, 7.402, 24.154], [1.72, 0.273, 22.725], [0.365, 7.132, 16.731], [1.327, 6.88, 22.947], [5.832, 8.823, 22.525], [0.307, 2.012, 22.106], [0.012, 5.033, 22.226], [0.869, 8.848, 23.062], [5.318, 0.261, 16.87], [9.956, 4.701, 14.037], [7.665, 0.398, 12.387], [9.977, 1.561, 16.906], [5.817, 6.899, 16.688], [1.566, 3.084, 14.692], [8.477, 10.326, 19.849], [9.863, 10.449, 13.394], [3.095, 7.25, 16.83], [1.717, 7.3, 18.936], [3.191, 9.531, 16.201], [6.467, 6.297, 11.69], [3.387, 8.134, 12.43], [5.552, 5.181, 18.644], [6.386, 2.819, 11.786], [8.22, 10.386, 17.144], [5.23, 4.539, 13.968], [2.409, 3.82, 20.856], [4.203, 1.918, 20.434], [6.785, 8.985, 15.802], [9.601, 5.431, 16.631], [1.614, 0.236, 18.874], [7.345, 5.044, 13.384], [3.024, 5.246, 18.685], [8.239, 7.528, 17.161]]}, "structure_after_r2SCAN": {"cell_angstrom": [10.5, 10.5, 30.0], "elements": "O O O Si O O Si Si O O O O O O Si O O Si Si O O O Si O O Si Si Si Si O O O Si Si O O O O O O O O O Si O Si O O O O O O Si Si Si O Si O Si O Si O O Si O Si Si O O O O O O O Hf Hf O O O Hf O O O Hf O Hf Hf O O O O Hf O Hf O O Hf O Hf O Hf O O Hf O Hf O O O O O O Hf O O O O Hf Hf Hf O O O O O Hf O Hf O O O Hf Hf Hf O O Hf O Hf O O O O O O O Na O La O La O La La Na O O Na O Na O Na La La Na O O O", "tags": "010101000100110001111001111100000010100001110011001100111000000011110011212111122111122221111111211112222122122221112211222111121211211221221121111111111111111111111111", "positions_angstrom": [[1.491, 1.993, 8.757], [2.604, 3.771, 10.387], [9.067, 2.102, 5.251], [4.598, 9.202, 12.631], [9.126, 8.83, 7.408], [4.87, 4.929, 11.425], [10.117, 4.784, 8.132], [3.852, 3.66, 6.42], [1.049, 8.034, 7.475], [4.192, 9.21, 10.086], [8.272, 7.332, 5.408], [5.706, 0.946, 7.978], [7.716, 2.23, 9.616], [0.189, 10.162, 8.915], [5.2, 6.271, 7.034], [8.322, 10.027, 5.213], [3.523, 3.583, 7.98], [0.789, 0.903, 9.723], [3.383, 4.444, 11.686], [10.28, 2.002, 14.295], [9.041, 6.206, 11.678], [2.605, 4.09, 5.508], [10.39, 8.672, 8.411], [1.899, 0.208, 10.718], [2.338, 5.71, 12.084], [9.067, 2.945, 10.328], [7.359, 9.77, 11.431], [8.787, 4.928, 12.8], [1.323, 4.971, 5.882], [8.034, 4.657, 5.605], [4.728, 7.453, 6.028], [4.507, 6.543, 8.482], [7.152, 0.854, 8.729], [3.943, 8.838, 6.324], [2.503, 7.307, 9.992], [4.949, 4.838, 6.33], [9.839, 4.267, 9.645], [9.481, 3.463, 7.428], [6.614, 1.457, 5.532], [8.233, 0.871, 7.51], [0.058, 4.29, 5.142], [7.128, 10.144, 9.809], [3.312, 3.432, 12.918], [3.737, 7.899, 9.145], [1.112, 4.947, 7.51], [1.286, 8.006, 5.863], [10.131, 1.69, 10.545], [3.871, 1.514, 9.734], [4.82, 10.1, 5.898], [6.773, 6.34, 7.296], [8.676, 3.565, 11.764], [10.054, 7.644, 9.611], [9.26, 3.594, 5.811], [5.319, 1.043, 6.388], [2.895, 2.748, 9.208], [4.662, 9.29, 14.206], [3.546, 0.158, 10.57], [9.29, 6.03, 7.493], [9.034, 8.709, 5.784], [0.013, 8.662, 5.134], [8.076, 6.075, 6.412], [2.578, 8.879, 5.474], [1.52, 6.485, 5.385], [8.101, 0.973, 5.887], [8.725, 8.818, 11.493], [2.233, 7.236, 11.617], [9.745, 7.568, 11.213], [0.717, 7.826, 11.913], [3.565, 8.89, 7.903], [4.25, 2.17, 5.992], [4.202, 0.193, 12.045], [6.092, 8.798, 11.969], [6.822, 5.801, 23.82], [7.813, 4.436, 20.786], [4.11, 6.038, 23.92], [4.657, 9.414, 19.998], [0.872, 4.158, 16.588], [8.101, 2.546, 18.702], [2.994, 2.546, 18.233], [4.227, 2.135, 23.959], [8.134, 0.686, 23.962], [6.107, 9.307, 18.334], [5.77, 2.641, 17.971], [9.506, 9.223, 20.226], [2.784, 1.619, 15.515], [6.892, 7.728, 23.133], [1.328, 3.994, 22.35], [5.188, 7.751, 24.353], [-0.092, 3.918, 23.939], [5.14, 7.453, 19.852], [0.724, 10.022, 15.512], [1.495, 3.967, 18.522], [0.303, 2.413, 18.783], [9.422, 1.81, 20.064], [8.159, 1.804, 21.669], [0.112, 5.464, 18.908], [9.484, 9.508, 23.755], [2.61, 7.008, 20.927], [3.978, 5.717, 20.19], [8.197, 7.749, 19.604], [6.747, 4.045, 19.05], [7.951, 8.486, 24.526], [8.237, 6.611, 21.989], [9.1, 5.538, 23.513], [5.617, 2.384, 22.526], [4.138, 6.008, 16.768], [2.641, 2.544, 22.878], [4.82, 5.825, 22.105], [0.346, 10.76, 20.681], [2.256, 5.45, 23.357], [2.905, 0.427, 24.119], [8.409, 9.441, 22.044], [6.312, 4.306, 22.371], [4.13, 4.267, 15.766], [3.314, 10.13, 21.674], [3.192, 9.551, 18.686], [10.183, 7.198, 23.999], [4.1, 9.364, 23.589], [6.683, 7.313, 18.246], [6.8, 0.8, 18.238], [4.557, 4.085, 24.434], [5.418, 0.445, 24.079], [7.945, 3.725, 23.418], [8.774, 9.2, 14.604], [0.072, 7.59, 20.691], [9.132, 6.03, 20.201], [7.973, 5.522, 18.358], [9.312, 2.23, 23.296], [10.483, 9.37, 18.396], [0.132, 0.78, 23.907], [5.751, 0.621, 20.208], [4.17, 2.413, 16.684], [6.754, 0.545, 22.454], [9.716, 9.117, 16.508], [5.298, 4.08, 20.494], [2.803, 7.778, 23.815], [1.614, 0.648, 22.386], [0.224, 7.369, 16.575], [1.22, 7.255, 22.608], [5.725, 9.199, 22.186], [0.187, 2.412, 21.752], [-0.087, 5.421, 21.887], [0.762, 9.224, 22.722], [5.215, 0.614, 16.557], [9.961, 4.922, 13.887], [7.587, 0.546, 12.325], [9.859, 1.893, 16.621], [5.673, 7.2, 16.384], [1.508, 3.409, 14.44], [8.359, 10.702, 19.519], [10.012, 10.608, 13.428], [2.918, 7.496, 16.482], [1.572, 7.59, 18.648], [3.028, 9.771, 15.993], [6.498, 6.374, 11.634], [3.378, 8.132, 12.338], [5.421, 5.524, 18.341], [6.448, 2.642, 11.908], [8.164, 10.706, 16.826], [5.226, 4.608, 13.824], [2.326, 4.19, 20.55], [4.094, 2.272, 20.292], [6.656, 9.288, 15.538], [9.494, 5.647, 16.388], [1.616, 0.619, 18.787], [7.312, 5.09, 13.358], [2.912, 5.582, 18.378], [8.112, 7.811, 16.83]]}, "run_times": ["melt and quench of 2 cells with the learned potential PET-MAD, 64 runs (168 atoms): 3,001 to 10,819 s each on 4 vCPUs (AMD EPYC, Intel Xeon).", "r²SCAN relaxation, 126 runs (168 atoms): 140 to 1,086 s each on 16 vCPUs (AMD EPYC, Intel Xeon).", "HSE06 single point, 4 runs (168 atoms): 629 to 934 s each on 16 vCPUs (AMD EPYC, Intel Xeon)."]}